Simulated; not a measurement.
{"material": "Fd-3m MgAl₂O₄(110) on Im-3m Mo(110)", "what": "A dielectric film's permittivity, and the inverse capacitance of its ideal interface, calculated in r²SCAN+rVV10", "check_against_measurements": "The interface capacitance from this method failed its check against measurements, so it is only an ideal, abrupt interface's and shouldn't be taken for a real device's. On six measured capacitors it did worse than guessing, being about 60 m²/F too low for two of amorphous Al₂O₃, for which sapphire stood in, and from 7 too low to 9 too high for the others. The permittivities were far better than guessing, but also missed the bars that were set beforehand: the static one through a few crystals with soft modes, and the electronic one narrowly.", "cell": {"method": "Both lattices are from r²SCAN+rVV10 in VASP, and the electrode is strained to fit the film. This is the pair's smallest fit, whose faces needn't be those that would grow. The learned potential PET-MAD, with D3's dispersion, relaxed 32 placings and chose the endings and how the two lie. r²SCAN+rVV10 in our DFT code then relaxed the stack to 0.01 eV/Å, within any symmetry that it nearly had, and with the electrode's last 3 Å held where that potential left it. The DFT runs have no spin. It wasn't searched for unstable modes, and nothing tests whether the two would react.", "film": {"bulk_lattice_lengths_A": [8.062, 8.062, 8.062], "atoms": 112, "thickness_between_outer_atoms_A": 22.8, "plane_at_the_interface_before_relaxing": "2 O and 1 Al"}, "electrode": {"bulk_lattice_lengths_A": [3.149, 3.149, 3.149], "atoms": 30, "thickness_between_outer_atoms_A": 8.4, "plane_at_the_interface_before_relaxing": "6 Mo", "strain_in_the_plane": "+4.5% and +4.5%"}, "shortest_distance_across": "2.18 Å, from the electrode's Mo to the film's O"}, "definitions": "The permittivity is along the film's normal. For a film of thickness t, 1/C per area is t/(ε ε₀) plus this one interface's inverse capacitance, and a capacitor's other interface adds its own. t counts from where the film would begin if all its atoms had the density of its middle, and each Å by which that plane is moved into the film adds 11.29/ε m²/F. A negative value only means that the film acts thinner than t. The added oxide thickness is the same quantity in Å of SiO₂. The electrode's imperfect screening is included. A small part of that, the Fermi level's rise within its bands, was worked out from its levels outside the program. Here t counts from 1.55 Å above the electrode's highest atom. Our DFT code's own output counts t from the input's dielectric_boundary, midway between the two sides, and lacks that small part, so it prints another value.", "with_relaxed_ions": {"method": "r²SCAN+rVV10, on 5×3 k-points with 0.15 eV of Gaussian smearing. A charged sheet over the film draws in 3×10¹² electrons per cm², and the values come from a straight line through the potential's change in the film. The ions relax in its field, at 0 K, with the film free along its normal and in shear but clamped in its plane. Constant forces cancel those that the first relaxation left.", "program": "Our DFT code (PAW, 500 eV)", "known_error": "The permittivity was a median of 4% from measurements at room temperature, on 39 crystals, but four of the five measured above 30 came out 18 to 110% too high. The inverse capacitance failed its check, and in trials on about 40 stacks a thicker film, a tighter relaxation or an electrode's finer k-mesh moved it by up to 0.8 m²/F, but for one that then fell into another structure.", "warnings": ["Some of these results are doubtful; see the notes after them."], "errors_from_the_lines_bend_and_any_leak_alone": {"permittivity": 0.09, "inverse_capacitance_m2_per_F": 0.2}, "static_permittivity": 7.92, "inverse_interface_capacitance_m2_per_F": -1.3, "added_oxide_thickness_A": -0.5, "notes_on_the_results": {"warnings": ["The gate stack's results may be inaccurate because the permittivity varies by 1.1% near the middle of the film. Use a thicker film of one material."]}}, "with_frozen_ions": {"method": "r²SCAN+rVV10, on 5×3 k-points with 0.15 eV of Gaussian smearing. A charged sheet over the film draws in 3×10¹² electrons per cm², and the values come from a straight line through the potential's change in the film. The ions are frozen.", "program": "Our DFT code (PAW, 500 eV)", "known_error": "The permittivity was 5% too high on average, against 36 measured crystals. This inverse capacitance wasn't compared with measurements. A k-mesh twice as fine moved it by up to 0.3 m²/F on ten electrodes. VASP repeated it within 0.5 on five of the six stacks that had a value in both codes.", "errors_from_the_lines_bend_and_any_leak_alone": {"permittivity": 0.006, "inverse_capacitance_m2_per_F": 0.1}, "electronic_permittivity": 2.94, "inverse_interface_capacitance_m2_per_F": -1.1, "added_oxide_thickness_A": -0.4}, "bulk_crystal": {"method": "The dielectric response of the film's bulk crystal in r²SCAN+rVV10, along the film's normal, at 0 K and in a fixed cell", "program": "our DFT code", "known_error": "Against measurements, the electronic value was 5% too high on average (41 crystals). The static one was a median of 5% off (43), but up to 60% too high where a mode is soft, and over three times too high in rutile.", "pressure_at_this_lattice_GPa": 0.7, "static_permittivity": 7.88, "electronic_permittivity": 2.94}, "structure": {"about": "As relaxed above. The first 112 atoms are the film's.", "cell_in_the_plane_A": [[5.7, 0.0], [0.0, 8.062]], "symbols": "O Al O Mg Mg Al Al O O O O O O Al Al O O Mg Mg Al Al O O O O O O Al Al O O Mg Mg Al Al O O O O O O Al Al O O Mg Mg Al Al O O O O O O Al Al O O Mg Mg Al Al O O O O O O Al Al O O Mg Mg Al Al O O O O O O Al Al O O Mg Mg Al Al O O O O O O Al Al O O Mg Mg Al Al O O O O O Al O Mo Mo Mo Mo Mo Mo Mo Mo Mo Mo Mo Mo Mo Mo Mo Mo Mo Mo Mo Mo Mo Mo Mo Mo Mo Mo Mo Mo Mo Mo", "positions_A": "0.87 0.44 38.80; 0.19 6.96 38.45; 0.11 5.16 38.58; 0.13 1.88 37.61; 2.65 0.02 37.55; 4.45 4.85 37.31; 1.34 4.83 37.17; 1.38 6.70 37.11; 1.56 3.10 37.29; 4.36 6.92 37.50; 4.28 3.07 37.39; 5.66 5.10 35.97; 2.94 4.86 36.25; 2.94 2.89 36.12; 0.04 6.99 35.81; 0.04 0.80 35.85; 2.88 1.01 35.88; 2.88 5.97 34.60; 5.72 3.88 34.46; 1.46 0.96 34.56; 4.30 0.95 34.57; 4.13 2.83 34.57; 4.44 7.10 34.51; 1.63 2.84 34.55; 1.31 7.10 34.46; 2.88 1.04 33.30; 0.02 0.85 33.28; 5.73 7.01 33.07; 2.88 2.96 33.15; 2.88 4.87 32.98; 0.02 5.09 32.95; 0.02 1.95 31.68; 2.87 -0.06 31.71; 4.30 4.97 31.69; 1.45 4.97 31.69; 1.29 6.88 31.66; 1.60 3.07 31.70; 4.45 6.89 31.67; 4.15 3.07 31.71; 5.72 5.08 30.41; 2.87 4.86 30.43; 2.87 2.95 30.27; 5.72 6.98 30.24; 0.02 0.83 30.10; 2.87 1.05 30.11; 2.87 5.98 28.84; 5.72 3.97 28.83; 1.45 0.94 28.83; 4.30 0.94 28.83; 4.14 2.85 28.84; 4.45 7.10 28.82; 1.60 2.85 28.84; 1.29 7.10 28.82; 2.87 1.05 27.56; 5.72 0.84 27.56; 0.02 6.99 27.39; 2.87 2.96 27.41; 2.87 4.87 27.25; 5.72 5.08 27.25; 5.72 1.95 25.97; 2.87 -0.06 25.98; 4.30 4.97 25.98; 1.45 4.97 25.98; 1.29 6.88 25.97; 1.60 3.07 25.99; 4.45 6.88 25.97; 4.14 3.07 25.99; 0.02 5.08 24.70; 2.87 4.86 24.71; 2.87 2.95 24.57; 0.02 6.98 24.54; 5.72 0.83 24.39; 2.87 1.05 24.40; 2.87 5.98 23.13; 0.02 3.97 23.11; 1.45 0.94 23.12; 4.30 0.94 23.12; 4.15 2.85 23.14; 4.45 7.10 23.10; 1.60 2.85 23.14; 1.29 7.10 23.11; 2.87 1.06 21.86; 0.02 0.84 21.83; 0.02 6.99 21.66; 2.87 2.98 21.73; 2.87 4.88 21.54; 0.02 5.08 21.52; 0.02 1.95 20.24; 2.87 7.95 20.32; 4.31 4.98 20.25; 1.44 4.98 20.25; 1.28 6.87 20.25; 1.60 3.07 20.32; 4.47 6.87 20.23; 4.15 3.07 20.32; 5.72 5.05 18.92; 2.87 4.85 19.00; 2.88 2.95 18.96; 0.03 6.94 18.71; 5.72 0.89 18.60; 2.89 1.07 18.78; 2.91 6.05 17.46; 5.70 3.97 17.23; 1.52 0.88 17.54; 4.23 0.89 17.50; 4.12 2.83 17.50; 4.44 7.18 17.42; 1.56 2.80 17.55; 1.39 7.17 17.50; 2.86 0.98 16.18; 2.78 3.09 16.27; 2.86 4.86 15.95; 1.47 4.68 6.00; 0.52 6.02 8.00; 1.47 4.68 10.17; 0.55 6.03 12.34; 1.36 4.59 14.39; 2.42 7.36 6.00; 1.47 0.65 8.00; 2.42 7.37 10.17; 1.47 0.65 12.32; 2.29 7.55 14.44; 3.37 1.99 6.00; 2.42 3.33 8.00; 3.36 1.99 10.15; 2.42 3.36 12.30; 3.48 1.85 14.22; 4.32 4.68 6.00; 3.37 6.02 8.00; 4.31 4.70 10.17; 3.35 6.03 12.36; 4.38 4.77 14.39; 5.27 7.36 6.00; 4.32 0.65 8.00; 5.28 7.34 10.16; 4.37 0.56 12.29; 5.36 7.41 14.41; 0.52 1.99 6.00; 5.27 3.33 8.00; 0.50 2.00 10.16; 5.25 3.35 12.29; 0.44 2.10 14.33"}, "run_times": ["structure search with the learned potential PET-MAD and D3 (142 atoms): 295 s on 16 vCPUs (Intel Xeon).", "r²SCAN+rVV10 relaxation of the stack in our DFT code (142 atoms): 662 s on 16 vCPUs (AMD EPYC).", "r²SCAN+rVV10 gating of the stack with frozen ions in our DFT code (142 atoms): 600 s on 16 vCPUs (AMD EPYC).", "r²SCAN+rVV10 gating of the stack with relaxed ions in our DFT code (142 atoms): 1,622 s on 32 vCPUs (AMD EPYC).", "r²SCAN+rVV10 dielectric response of the bulk crystal in our DFT code (14 atoms): 46 s on 16 vCPUs (AMD EPYC)."]}